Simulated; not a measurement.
{"formula": "SbAsS3", "space_group": "Pnma", "property": "vacancy", "of": {"defect": "Sb vacancy", "charge": 0}, "method": {"name": "r²SCAN+rVV10 supercell, relaxed in a fixed cell", "program": "dft", "known_error": "In 25 pure metals the vacancy's energy was 0.3 eV from the measured one on average and up to 1.1 eV off, and five vacancies other than O's in compounds with a gap were 0.2 to 1.1 eV too low; no alloy or metallic compound was checked, and of magnetic compounds only two oxides, whose O vacancies were 0.3 and 0.9 eV too high."}, "notes": ["Only the neutral defect was calculated, though in a crystal with a gap a charged one may cost less.", "The values leave out spin–orbit coupling.", "The remaining notes are on the crystal's structure and ground state.", "The gap in r²SCAN+rVV10 is typically 20 to 30% too narrow, by our tests."], "caution": "Some of these results are doubtful; see the notes after them.", "values": {"formation_energy_with_its_atom_put_in_its_element_eV": null, "element_as": null, "change_of_net_moment_muB": null}, "structure": {"cell": {"a": 11.289, "b": 3.71, "c": 11.301}, "sites": [["Sb", "4c", 0.175, 0.25, 0.025], ["As", "4c", 0.0451, 0.25, 0.6256], ["S", "4c", 0.1185, 0.25, 0.4399], ["S", "4c", 0.3207, 0.25, 0.196], ["S", "4c", 0.4353, 0.25, 0.6268]], "relaxed_in": "r²SCAN+rVV10", "starting_structure": "a calculated one from the Alexandria database"}, "ground_state": {"method": "r²SCAN+rVV10", "program": "dft", "energy_above_hull_meV_per_atom": 36, "magnetic_order": "none"}, "notes_on_the_results": {"notes": ["Another defect let the crystal relax to a form that is 12 meV per atom lower, so the crystal is unstable at 0 K, and these numbers are for the undistorted form.", "Its energy isn't settled. Of the 38 atoms over 5.0 Å away, it moves 12 by more than the 0.5 Å that is allowed. The largest such move is S's 1.75 Å, so the supercell may be too small for it, or the crystal unstable. With the atom put back, the supercell doesn't return to the crystal's state, but stays 1.94 eV above it. In a supercell of 60 atoms that repeats every 11.1 Å, the calculation gave 1.34 eV for the vacancy, against rhombohedral Sb (space group R-3m). Relaxed again without the vacancy, the supercell stays 1.94 eV above the undistorted crystal, so the vacancy is set against the undistorted one, with only 0.05 eV taken off for that. The cell's net moment changed by 1.00 μB. A lone vacancy's energy in this crystal may be very different, so nothing here counts as a value. A learned potential (PET-OMat) gave DFT its first guess. Eight further starting structures for DFT had a new bond between two of the vacancy's anions, or one anion moved into the empty site. Those gave no clearly lower form."]}, "run_times": {"this_property": ["The learned potential PET-OMat, relaxations of a supercell with a vacancy (59 atoms, 1 defect position): 68 s on 16 vCPUs (AMD EPYC).", "r²SCAN+rVV10 relaxation in a fixed cell, 19 runs (4 k-points): from 30 s (59 atoms, 10 steps) to 2.0 min (59 atoms, spin-polarised, 11 steps) on 16 vCPUs (AMD EPYC), summing to 19 min.", "r²SCAN+rVV10 single point, 29 runs: from 17 s (59 atoms, 4 k-points, spin-polarised) to 2.1 min (59 atoms, 3×3×3 k-mesh, spin-polarised) on 16 vCPUs (AMD EPYC), summing to 19 min.", "r²SCAN+rVV10 single point (20 atoms, 81 k-points): 11 s on 4 vCPUs (AMD EPYC 9R45).", "Together these used 11 vCPU-hours.", "Its runs, timed or not, include those on the perfect crystal, but not any shared ones behind its element's energy."]}}